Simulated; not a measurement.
{"formula": "TaNb2Te4S2", "space_group": "P3m1", "property": "magnetic ground state among collinear orders", "method": {"name": "r²SCAN+rVV10", "program": "dft", "known_error": "On metals with no moment on V to Ni or in an f shell in our tests, it told rightly whether a magnet has a net moment or is an antiferromagnet in 4 of 7, gave moments to 7 of 18 that have no magnetic order, and made weak magnets' moments several times too large. Its competing phases and elements may have used any of our builds. Put on one zero, their energies agreed within 0.13 meV per atom in nine of ten, but about one magnetic run in fifty ended in another state."}, "notes": ["The moments are spins alone, and a site's is that within a sphere whose radius is about 0.4 of its atom's shortest bond.", "A label such as Nb1 counts that element's sites, in the structure's order.", "The values with spin–orbit coupling rest on a further run, with no atom moved and the spins started along c. All the others leave it out.", "r²SCAN+rVV10 can give a metal moments that are too large, or that the real one lacks, and can choose the wrong order."], "caution": "Some of these results are doubtful; see the notes after them.", "structure": {"cell": {"a": 3.538, "c": 21.027}, "sites": [["Ta", "1a", 0, 0, 0], ["Nb", "1a", 0, 0, 0.342], ["Nb", "1b", "1/3", "2/3", 0.6849], ["Te", "1a", 0, 0, 0.5951], ["Te", "1a", 0, 0, 0.7748], ["Te", "1b", "1/3", "2/3", 0.2521], ["Te", "1b", "1/3", "2/3", 0.4318], ["S", "1b", "1/3", "2/3", 0.0709], ["S", "1b", "1/3", "2/3", 0.9287]], "relaxed_in": "r²SCAN+rVV10", "starting_structure": "a calculated one from the Alexandria database"}, "values": {"magnetic_order": "ferrimagnetic", "kind_of_order_is_decided_in_this_method": false, "net_moment_μB_per_formula_unit": 0.64, "magnetisation_T": 0.033, "site_moments_μB": {"Ta": 0.3, "Nb1": -0.5, "Nb2": 0.52}, "spin_polarisation_at_fermi_level_percent": -38, "with_spin_orbit": {"sizes_of_spin_moments_μB": {"Ta": 0.31, "Nb": 0.49}, "net_spin_moment_μB_per_formula_unit": 0.65}, "without_it_on_the_same_k_points": {"sizes_of_spin_moments_μB": {"Ta": 0.33, "Nb": 0.48}, "net_spin_moment_μB_per_formula_unit": 0.7}, "list_of_orders": [{"order": "spins opposed in none of the Nb2–Ta pairs at 6.93 Å, all of the Nb1–Ta pairs at 7.19 Å and none of the Nb1–Nb2 pairs at 7.45 Å", "energy_meV_per_magnetic_atom": -0.4}, {"order": "the ground state's order (spins opposed in none of the Nb2–Ta pairs at 6.93 Å, all of the Nb1–Ta pairs at 7.19 Å and all of the Nb1–Nb2 pairs at 7.45 Å)", "energy_meV_per_magnetic_atom": -0.2}, {"order": "spins opposed in none of the Nb2–Ta pairs at 6.93 Å, none of the Nb1–Ta pairs at 7.19 Å and all of the Nb1–Nb2 pairs at 7.45 Å", "energy_meV_per_magnetic_atom": -0.1}, {"order": "parallel spins", "energy_meV_per_magnetic_atom": 0}, {"order": "Nb opposed to Ta (spins opposed in all of the Nb2–Ta pairs at 6.93 Å, all of the Nb1–Ta pairs at 7.19 Å and none of the Nb1–Nb2 pairs at 7.45 Å)", "energy_meV_per_magnetic_atom": 0.6}]}, "ground_state": {"method": "r²SCAN+rVV10", "program": "dft", "energy_above_hull_meV_per_atom": 108}, "notes_on_the_results": {"notes": ["By their coarse meshes of k-points, the list's energies can be several meV off.", "The polarisation is averaged over about 0.1 eV, and is negative since it favours the minority spin.", "The magnetic order is undecided, since the lowest states are too close to rank with confidence. One of them has opposed spins and no net moment, and the values are for another. Spins are parallel out to 7.08 Å, and opposed in all of the Nb1–Ta pairs at 7.19 Å and in all of the Nb1–Nb2 pairs at 7.49 Å.", "This is the lowest state found from 18 collinear starts. The list's distances and energies, per Ta or Nb atom, are from rougher runs with fewer k-points, on the structure relaxed from parallel spins. With the two compared states relaxed and with the full k-points, this state lies 0.2 meV per Ta or Nb atom below parallel spins. The list leaves out further states, from 0.0 up."]}}